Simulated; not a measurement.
{"film": "amorphous In–Ga–Zn oxide (In:Ga:Zn = 2:1:2)", "defect": "one H in an oxygen vacancy", "method": "Plane-wave PAW DFT in VASP 6.6.1, with the potentials In_d, Ga_d_GW, Zn, O and H, at 450 eV, in a periodic amorphous cell of about 72 metal atoms, made self-consistent at the one k-point (¼, ¼, ¼). Each run begins with a rough one in PBEsol, which in a charged cell gives a BRMIX warning, as it starts from neutral atoms. Every run is a single point at a structure that r²SCAN relaxed in our DFT code, in a cell that a learned potential had quenched. A defect's structure is a minimum from a search about one site. It needn't be the lowest there, nor its charge the stable one. The cell has one defect for about 100 O, and a uniform background cancels any charge. Its O are matched to the perfect film's by the least movement, which also names any vacant site, and a distance from the defect is from the nearest of that site and its H. r²SCAN and LAK are meta-GGAs, and HSE06 is a screened hybrid. A quadrupole coupling, as NMR sees it, is C_Q = eQV_zz/h, where V_zz is the largest principal value in size of the electric field gradient at the nucleus, with the atoms at rest and no spin. η is that tensor's asymmetry, from 0 to 1, and near 1 the sign of C_Q means little. Q is 2.85783 for ²H, −25.58 for ¹⁷O, 772 for ¹¹⁵In, 107 for ⁷¹Ga and 122 for ⁶⁷Zn, in mb (Pyykkö, Mol. Phys. 116, 1328, 2018), the last good to 8%. The cores are frozen, so their polarisation is left out. The atoms described are any H, any hydroxyl's O, the nearest metal to any H on metal and, where electrons are trapped, the nearby metal or pair of metals whose spheres gain most s electrons in r²SCAN. Beside an H, those must also match the metals that hold the electrons in our DFT code. If that leaves no O or no metal, the most changed one is added, which is that within 4 Å whose 1s level the defect moves most, up or down. In, Ga and Zn count as bonded to O within 2.65, 2.35 and 2.5 Å, and to H within 2.45, 2.2 and 2.25, and H to O within 1.3.", "film's_making": "The film is modelled by 7 cubic, periodic and stoichiometric cells of 161 atoms, with no surface and no hydrogen of their own. A learned potential cooled each from a melt, at 10 K/ps from 1,900 to 700 K, at no pressure. 1 more of this film's cells was dropped for beginning to crystallise. r²SCAN relaxed the cells to zero pressure, though a cube keeps a shear stress of about 1 GPa, and aged them: it put a vacancy (neutral, and +2) or a proton at each O, or a hydride beside each metal atom, relaxed, undid that and relaxed again, and kept any form that was over 0.04 eV lower with no O–O or metal–metal bond. A wider search can still find lower ones. A sputtered or ALD film isn't made so, and its structure may differ.", "known_errors": "Against PySCF's r²SCAN with all electrons in 11 small molecules, the gradients at In, Ga and Zn were on average 10 to 12% too small with the usual potentials, and 2 to 4% with semicore ones, which free the next s and p shells. With either they were about 4% too small at O, and 3% too large at H. In four cells of amorphous InGaZnO₄, semicore potentials raised In's by 10%, Ga's by 9% and Zn's by 4%. No value here is corrected for that. In five defects' cells with the usual potentials, a cutoff of 600 eV or four k-points moved an element's in r²SCAN by under 1% on average. No larger cell was tried, and no second code has repeated a film.", "lab_check": "Against seven measured couplings of Zn, Ga and O in crystalline oxides and hydroxides, r²SCAN's median miss was 20%, which misses our bar of 15%, LAK's 20% and HSE06's 18%. r²SCAN's were 20 to 26% too small at three Ga, 43% at the one Zn, and up to 17% too large at three O. With semicore potentials, which we tried afterwards, its median miss was 18%. We found none at In or H, or in a film.", "series": "Quadrupole couplings: single H atoms in oxygen vacancies in amorphous In–Ga–Zn oxide (In:Ga:Zn = 2:1:2)", "cell": {"name": "cell 4, site 146", "atoms_with_no_defect": "In28 Ga14 Zn28 O91", "side_Å": 12.72, "film's_density_g/cm³": 6.03}, "charge": "−1", "hydrogen_is": "H on metal", "metals_about_the_vacant_site_in_the_perfect_film": "InGaZn", "atoms_within_4_Å_of_the_defect_or_described_below,_by_their_numbers_in_this_cell,_xyz_in_Å": "the vacant site: -0.44 -0.35 -0.11; H 160: 0.00 0.00 0.00; Ga 40: -0.68 1.27 -0.80; Zn 62: 0.80 -0.35 1.42; In 2: -0.83 -1.75 -2.16; O 157: -2.44 0.92 -1.09; O 95: -0.56 2.63 0.44; O 139: 0.77 -2.25 1.56; O 118: 0.27 1.64 -2.33; O 80: 2.65 0.54 1.15; Zn 66: -1.18 -2.84 1.38; O 84: 0.37 0.84 2.86; O 99: -1.62 -3.11 -0.51; Zn 51: -3.46 0.72 0.54; Zn 45: 1.29 0.13 -3.17; O 121: 1.96 -2.63 -1.21; Ga 28: 3.19 1.38 -0.43; O 135: -2.69 1.08 2.24; O 83: 3.03 0.32 -1.93; In 27: -1.12 2.37 2.47; O 88: -2.02 -1.99 2.84; Ga 34: 1.81 -3.33 0.43; O 143: 2.32 2.99 -0.73; O 122: -2.82 -1.59 -2.93; O 114: -4.19 -1.12 0.69; Zn 55: 1.15 3.73 0.61", "about_this_form": ["A wider search in r²SCAN has since found a lower form at this site and charge.", "In r²SCAN this form's highest filled level lies over the conduction edge or within 0.3 eV of it, so in a larger cell the band may take its electrons.", "Its H is bonded as at charge +1, and metals nearby trap the two further electrons. Except in Ga-rich films with no In, such forms nearly always lie over their site's form at +1 in HSE06, even with the Fermi level at the conduction edge.", "The film doesn't go back once this defect is undone, so its changes include a lasting rearrangement."], "nuclei": [{"nucleus": "²H of atom 160", "is": "an H on metal", "neighbours_(and_how_many_O_each_metal_has)": "Ga at 1.65 Å (3 O), Zn at 1.66 Å (3 O); nearest O at 2.72 and 2.83 Å", "C_Q_MHz": {"r²SCAN": 0.091, "LAK": 0.094, "HSE06": 0.094}, "η": {"r²SCAN": 0.15, "LAK": 0.15, "HSE06": 0.14}}, {"nucleus": "¹⁷O of atom 83", "is": "the most changed O within 4 Å", "neighbours_(and_how_many_O_each_metal_has)": "Ga at 1.85 Å (4 O), Zn at 1.92 Å (4 O), Zn at 2.15 Å (4 O), Zn at 2.19 Å (4 O)", "from_the_defect_Å": 3.6, "in_the_perfect_film": "Ga at 1.80 Å (4 O), Zn at 1.89 Å (4 O), Zn at 1.94 Å (4 O)", "moved_from_there_Å": 0.2, "in_the_perfect_film_in_r²SCAN": {"C_Q_MHz": 4.88, "η": 0.93}, "C_Q_MHz": {"r²SCAN": -3.27, "LAK": -3.15, "HSE06": -3.43}, "η": {"r²SCAN": 0.28, "LAK": 0.23, "HSE06": 0.32}}, {"nucleus": "⁷¹Ga of atom 40", "is": "the nearest metal to an H on metal", "neighbours": "O at 1.81, 1.84 and 1.84 Å; H at 1.65 Å; nearest metal Zn at 3.12 Å", "from_the_defect_Å": 1.65, "in_the_perfect_film": "O at 1.82, 1.82, 1.85 and 1.88 Å; nearest metal In at 2.99 Å", "moved_from_there_Å": 0.13, "in_the_perfect_film_in_r²SCAN": {"C_Q_MHz": -12.4, "η": 0.95}, "C_Q_MHz": {"r²SCAN": 11.7, "LAK": 11.8, "HSE06": 12.6}, "η": {"r²SCAN": 0.18, "LAK": 0.18, "HSE06": 0.2}}, {"nucleus": "¹¹⁵In of atom 2", "is": "a metal with a share of the trapped electrons", "neighbours": "O at 2.14, 2.28 and 2.50 Å; nearest metal Zn at 2.94 Å", "from_the_defect_Å": 2.51, "in_the_perfect_film": "O at 2.04, 2.08, 2.09, 2.11 and 2.37 Å; nearest metal Ga at 2.99 Å", "moved_from_there_Å": 2.4, "s_electrons_gained_in_r²SCAN": 0.3, "in_the_perfect_film_in_r²SCAN": {"C_Q_MHz": -126, "η": 0.3}, "C_Q_MHz": {"r²SCAN": -283, "LAK": -294, "HSE06": -302}, "η": {"r²SCAN": 0.89, "LAK": 0.83, "HSE06": 0.85}}], "other_atoms_within_4_Å": {"columns": "the atom (and its neighbours), its distance from the defect in Å, C_Q in MHz in the perfect film in r²SCAN, the same here in r²SCAN, LAK and HSE06, and η here in r²SCAN", "rows": ["Zn 62 (3 O and 1 H, was 4 O) 1.66 22.0 -19.2 -19.3 -19.8 0.72", "O 157 (InGaZn, was In2GaZn) 2.57 2.37 4.92 4.58 5.16 0.66", "O 95 (InGaZn2) 2.72 -2.96 -2.88 -2.73 -3.05 0.50", "O 139 (InGaZn2) 2.81 -1.43 -1.70 -1.62 -1.78 0.89", "O 118 (InGaZn2) 2.86 3.52 -2.90 -2.78 -3.04 0.81", "O 80 (InGaZn2) 2.94 1.87 2.13 2.04 2.26 0.94", "Zn 66 (4 O, was 5 O) 3.00 15.0 -29.5 -29.8 -30.7 0.97", "O 84 (In2Zn2) 3.01 1.65 1.53 -1.44 1.60 0.93", "O 99 (In2Zn2) 3.02 -1.83 2.77 2.63 2.84 0.38", "Zn 51 (4 O) 3.27 19.9 12.3 12.7 12.9 0.77", "Zn 45 (4 O) 3.43 -16.4 15.0 15.4 15.5 0.47", "O 121 (Ga2Zn) 3.49 -4.54 -3.96 -3.84 -4.12 0.94", "Ga 28 (4 O) 3.51 -14.9 -7.6 -7.6 -8.0 0.65", "O 135 (InZn2) 3.56 4.26 5.03 4.60 5.26 0.29", "In 27 (6 O) 3.60 156 -152 -152 -159 0.55", "O 88 (InZn2) 3.73 3.91 4.24 3.96 4.38 0.66", "Ga 34 (4 O) 3.77 -21.2 -21.6 -21.6 -22.8 0.10", "O 143 (GaZn3) 3.85 3.02 2.78 2.65 2.84 0.70", "O 122 (In3) 3.89 3.59 4.87 4.37 5.14 0.35", "O 114 (InZn2, was In2Zn) 3.91 5.87 3.75 3.52 3.92 0.85", "Zn 55 (4 O) 3.95 17.1 17.9 18.3 18.5 0.89"]}, "run_times": ["r²SCAN ground state, with core levels and field gradients, in VASP, 2 runs (161 atoms): 664 to 863 s each on 16 vCPUs (AMD EPYC, Intel Xeon).", "LAK ground state, with core levels and field gradients, in VASP (161 atoms): 989 s on 16 vCPUs (Intel Xeon).", "HSE06 ground state, with core levels and field gradients, in VASP (161 atoms): 3,501 s on 16 vCPUs (AMD EPYC)."]}